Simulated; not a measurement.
{"film": "hydrogenated amorphous silicon, with 10% H", "gas": "H₂S", "bond": "Si–H", "reaction": "Si–H + H₂S → Si–SH + H₂", "method": "Plane-wave PAW DFT in VASP 6.6.1, at Γ, in fixed periodic cells with one molecule and no spin. The learned potential PET-MAD, with D3(BJ), proposed paths from each bond's roomiest sides, chose the bonds that DFT repeats, and chose the optimiser's steps. r²SCAN+rVV10 converged every minimum and saddle on its own forces at 400 eV, and relaxed down both sides of each saddle. Vibrations, and the energies that an outcome or a doubt quotes, are also at those settings. The other energies are single points at those structures, at 600 eV and with harder PAW datasets for most non-metals, in r²SCAN+rVV10, r²SCAN, rev-vdW-DF2 and PBE0-D3(BJ), of which the last three may prefer other structures. The top and the products were also tried as a triplet and with opposed spins, in r²SCAN+rVV10.", "cells": "The film is modelled by 6 periodic cells, with no surface, which were chosen from 20 for a low energy, a wide gap and few dangling bonds. First learned NEP potentials quenched them from the melt at a median of about 20 K/ps and a chosen density, with springs against gas molecules, and the learned PET-MAD-S 1.6 annealed those. r²SCAN, in an earlier build of our DFT code, then aged each by keeping whichever of over 100 local disturbances lowered it, and r²SCAN+rVV10 relaxed it to zero stress. This record uses 3 of them, with their atoms relaxed again in VASP.", "atoms_in_a_cell": {"H": 12, "Si": 108}, "check_against_measurements": "These reactions missed our check against the literature, which is thin, and covers only H₂O and H₂ at Si–O, Ge–O, Si–Si and Si–N. With zero-point energies, r²SCAN+rVV10's lowest energies of reaction were 0.5 to 1.6 eV under four measured enthalpies, in silica, a sodium silicate and amorphous silicon, with one sign right. That mean error of 1.1 eV, or 530% of their size, misses both our first mark of 35% and the looser 0.3 eV that replaced it. Looking afterwards, we found each measured value between our lowest and typical ones, so these quickly made cells' most strained bonds are probably weaker than those that such measurements see. Only two of three measured orders were right, as H₂ came out harder to free from silicon than from its nitride. Two barriers met their mark of 25% on average, which says little: H₂'s release from silicon was 36% too high, and SiO₂'s typical barrier for H₂O matched a value that a model only extrapolates from the growth of cracks.", "known_errors": "In 14 such reactions of small molecules, all four functionals put the top too low against CCSD(T), by 0.16 to 0.23 eV on average (12 to 18%). So their agreement doesn't bound the error, and a rate may be 10³ to 10⁴ times too high at 25 °C, though tunnelling would raise the true one. Their energies of reaction were 0.03 to 0.05 eV off (4 to 8%). At 26 bonds in films, none of them a sulphide or selenide, our second DFT code agreed in r²SCAN+rVV10 to about 0.01 eV (1 to 2%). So did a 2×2×2 mesh, but for In₂O₃ and silicon's Si–Si, where it was 0.05 to 0.08 eV higher (3 to 13%). The search can miss the molecule's lowest pose near a bond, which leaves a barrier too low. The rest is by the learned potential. In a cell twice as wide, tops moved by 0.05 eV on average (3%) and products by 0.08 eV (13%), mostly down. The choice of random bonds leaves a typical value unsure by about 0.2 eV (11% of a top, and 27% of an energy of reaction), and a lowest value depends on these cells' few most strained bonds. In eight cases of silicon's compounds with no metal, a search with twice the effort moved no lowest or median top or energy of reaction by over 0.07 eV (7% of their mean size).", "definitions": "The molecule H–Y splits across one of the film's bonds M–X, to give M–Y and X–H. Here M is Si, X is H, and Y is the molecule's S. Energies over the free gas include the strain of making room in a cell of fixed volume, which a surface would spare, and which can outweigh the bonds' own energies in a dense film or for a large molecule. The molecule reacts alone, inside the film. A second molecule, a surface, a charge or a radical can lower the barrier greatly. Other reactions, as where H goes to an atom that isn't bonded to M, weren't searched, and may be easier or end lower. These products too may lie lower once they have moved further apart. The top is the path's highest saddle, and the barrier counts from the lowest minimum found before it, which is usually the intact molecule near the bond or bound to M. Its way through the film to that minimum isn't included, and may be the slower step. The potential also proposed other forms of the molecule and of the products near the path's two ends, and the ways between those and the path weren't followed. The energy of reaction is that of the products' lowest form found, with the molecule that leaves taken to the gas. Where the film relaxed lower once the gas was taken away, energies count from that. Rates are for one bond, by harmonic transition-state theory, with no tunnelling or back reaction. Only the molecule, M, X and X's own H vibrate, none more softly than 60 cm⁻¹. A prefactor goes with the barrier as given, and so holds the zero-point term. The rate at 1 bar is the rate once there times the chance that a molecule is there, in equilibrium with an ideal gas, and free energies have each gas at 1 bar. The film needn't last at these temperatures.", "search": "The cells have 36 such bonds. The potential searched 24 at random, and 12 more whose tops or products were their cell's lowest in a quicker look at the rest. At the random ones it found a saddle at 18, no path at 2, products that didn't last at 2, other bonds reacting too or instead at 1 and the molecule splitting at another bond first at 1. Those counts aren't DFT's.", "summary_eV": {"the lowest top over the free gas": {"r²SCAN+rVV10": 0.81, "r²SCAN": 1.22, "rev-vdW-DF2": 0.35, "PBE0-D3(BJ)": 0.66, "note": "The path's stretches weren't all joined by saddles' own descents, so it may have a further hump. At the top, the gap nearly closes, so a single determinant may be unreliable."}, "the barrier at the bond with the lowest top": {"r²SCAN+rVV10": 1.13, "r²SCAN": 1.19, "rev-vdW-DF2": 0.73, "PBE0-D3(BJ)": 1.22, "note": "The path's stretches weren't all joined by saddles' own descents, so it may have a further hump. At the top, the gap nearly closes, so a single determinant may be unreliable."}, "the lowest energy of reaction": {"r²SCAN+rVV10": -0.67, "r²SCAN": -0.43, "rev-vdW-DF2": -0.72, "PBE0-D3(BJ)": -0.76}, "a typical top over the free gas": {"r²SCAN+rVV10": 1.85, "r²SCAN": 2.19, "rev-vdW-DF2": 1.66, "PBE0-D3(BJ)": 1.63, "note": "It's over 3 bonds."}, "a typical barrier": {"r²SCAN+rVV10": 1.4, "r²SCAN": 1.4, "rev-vdW-DF2": 1.31, "PBE0-D3(BJ)": 1.46, "note": "It's over 3 bonds."}, "a typical energy of reaction": {"r²SCAN+rVV10": -0.12, "r²SCAN": 0.12, "rev-vdW-DF2": -0.2, "PBE0-D3(BJ)": -0.28, "note": "It's over 3 bonds."}}, "methods_agree_on": {"the sign of the lowest energy of reaction": true, "the sign of a typical energy of reaction": false, "the order of the bonds' tops": true, "the order of their energies of reaction": true}, "bonds": [{"cell": 1, "atoms_M_and_X": [51, 12], "chosen_for": "being typical", "outcome": "The path has one saddle.", "over_the_free_gas_and_the_bare_film_eV": {"before the top": {"r²SCAN+rVV10": 0.2, "r²SCAN": 0.54, "rev-vdW-DF2": 0.16, "PBE0-D3(BJ)": -0.01}, "top": {"r²SCAN+rVV10": 1.65, "r²SCAN": 1.98, "rev-vdW-DF2": 1.54, "PBE0-D3(BJ)": 1.52}, "products": {"r²SCAN+rVV10": -0.52, "r²SCAN": -0.28, "rev-vdW-DF2": -0.57, "PBE0-D3(BJ)": -0.63}}, "barrier_eV": {"r²SCAN+rVV10": 1.44, "r²SCAN": 1.43, "rev-vdW-DF2": 1.38, "PBE0-D3(BJ)": 1.53}, "r²SCAN+rVV10": {"zero-point_energies_to_add_eV": {"before the top": 0.07, "top": -0.03, "products": -0.09}, "top's_imaginary_wavenumber_with_the_rest_of_the_film_held_per_cm": 1046, "bare_film": {"M's_neighbours_Å": "H 1.49, H 1.50, Si 2.31, Si 2.34", "X's_neighbours_Å": "Si 1.49", "distances_Å": {"M–X": 1.49}, "Bader_charges": {"M": 1.39, "X": -0.64}, "gap_at_Γ_eV": {"r²SCAN+rVV10": 1.17, "PBE0-D3(BJ)": 2.23}}, "before the top": {"distances_Å": {"M–X": 1.48, "M–Y": 3.48, "Y–H": 1.35, "X–H": 2.14}, "Bader_charges": {"M": 1.32, "X": -0.65, "Y": 0.02, "H": -0.05}, "Y's_neighbours_Å": "H 1.35, H 1.35", "gap_at_Γ_eV": {"r²SCAN+rVV10": 1.16, "PBE0-D3(BJ)": 2.22}}, "top": {"distances_Å": {"M–X": 1.67, "M–Y": 2.52, "Y–H": 1.63, "X–H": 1.01}, "Bader_charges": {"M": 1.43, "X": -0.48, "Y": -0.41, "H": 0.18}, "gap_at_Γ_eV": {"r²SCAN+rVV10": 1.17, "PBE0-D3(BJ)": 2.23}}, "products": {"distances_Å": {"M–Y": 2.15}, "Bader_charges": {"M": 1.29, "Y": -0.63}, "Y's_neighbours_Å": "H 1.35, Si 2.15", "gap_at_Γ_eV": {"r²SCAN+rVV10": 1.19, "PBE0-D3(BJ)": 2.25}}, "atoms_about_M_at_the_top_Å": "Si(M) 0.00 0.00 0.00; H 1.47 0.10 -0.24; H(X) -0.31 1.17 -1.15; H(H) -0.46 1.80 -0.38; Si -0.34 -1.27 1.90; Si -1.25 -1.50 -1.34; S(Y) -0.55 2.13 1.22; H 0.50 0.21 -2.74; H 0.77 2.43 1.17; H -1.18 -2.39 1.33; Si -0.19 1.04 -3.77; Si -3.11 2.18 -1.50; Si -1.17 3.02 -2.76; H 0.52 2.66 3.40", "rates": {"25 °C": {"log10_prefactor_per_s": 14.1, "log10_rate_once_there_per_s": -10.3, "log10_rate_at_1_bar_per_s": -22.3, "its_range_over_the_methods": [-27.9, -20.2], "free_energy_of_reaction_eV": -0.45}, "400 °C": {"log10_prefactor_per_s": 13.1, "log10_rate_once_there_per_s": 2.3, "log10_rate_at_1_bar_per_s": -7.0, "its_range_over_the_methods": [-9.5, -6.1], "free_energy_of_reaction_eV": -0.35}, "900 °C": {"log10_prefactor_per_s": 12.9, "log10_rate_once_there_per_s": 6.7, "log10_rate_at_1_bar_per_s": -1.6, "its_range_over_the_methods": [-3.0, -1.0], "free_energy_of_reaction_eV": -0.25}}}}, {"cell": 1, "atoms_M_and_X": [62, 1], "chosen_for": "a low top", "outcome": "The path has 3 saddles. The molecule rests on another atom than M, and the barrier includes its move from there, where it may split more easily.", "over_the_free_gas_and_the_bare_film_eV": {"before the top": {"r²SCAN+rVV10": -0.32, "r²SCAN": 0.03, "rev-vdW-DF2": -0.38, "PBE0-D3(BJ)": -0.56}, "top": {"r²SCAN+rVV10": 0.81, "r²SCAN": 1.22, "rev-vdW-DF2": 0.35, "PBE0-D3(BJ)": 0.66}, "products": {"r²SCAN+rVV10": -0.28, "r²SCAN": -0.03, "rev-vdW-DF2": -0.4, "PBE0-D3(BJ)": -0.36}}, "barrier_eV": {"r²SCAN+rVV10": 1.13, "r²SCAN": 1.19, "rev-vdW-DF2": 0.73, "PBE0-D3(BJ)": 1.22}, "r²SCAN+rVV10": {"zero-point_energies_to_add_eV": {"before the top": 0.07, "top": -0.05, "products": -0.09}, "top's_imaginary_wavenumber_with_the_rest_of_the_film_held_per_cm": 181, "each_step's_start,_saddle_and_end_over_the_path's_start,_at_the_search's_settings,_eV": [[0.0, 0.71, 0.69], [0.68, 0.69, 0.45], [0.42, 1.14, 0.14]], "bare_film": {"M's_neighbours_Å": "H 1.50, Si 2.33, Si 2.38, Si 2.40", "X's_neighbours_Å": "Si 1.50", "distances_Å": {"M–X": 1.5}, "Bader_charges": {"M": 0.66, "X": -0.64}, "gap_at_Γ_eV": {"r²SCAN+rVV10": 1.17, "PBE0-D3(BJ)": 2.23}}, "before the top": {"distances_Å": {"M–X": 1.49, "M–Y": 3.97, "Y–H": 1.36, "X–H": 2.29}, "Bader_charges": {"M": 0.59, "X": -0.64, "Y": -0.06, "H": 0.02}, "Y's_neighbours_Å": "H 1.35, H 1.36, Si 2.40", "other_bonds_changed": {"made": {"Si–S(Y)": 1}}, "gap_at_Γ_eV": {"r²SCAN+rVV10": 1.12, "PBE0-D3(BJ)": 2.17}}, "top": {"distances_Å": {"M–X": 3.53, "M–Y": 2.89, "Y–H": 3.46, "X–H": 0.75}, "Bader_charges": {"M": -0.01, "X": -0.02, "Y": -0.41, "H": -0.01}, "gap_at_Γ_eV": {"r²SCAN+rVV10": 0.49, "PBE0-D3(BJ)": 1.5}}, "products": {"distances_Å": {"M–Y": 2.18}, "Bader_charges": {"M": 0.45, "Y": -0.63}, "Y's_neighbours_Å": "H 1.35, Si 2.18", "gap_at_Γ_eV": {"r²SCAN+rVV10": 1.15, "PBE0-D3(BJ)": 2.21}}, "atoms_about_M_at_the_top_Å": "Si(M) 0.00 0.00 0.00; Si -1.07 -2.11 -0.18; Si -0.58 1.69 1.58; Si -0.49 0.90 -2.19; H 0.97 -1.08 2.20; S(Y) 2.79 0.25 0.71; H 2.99 -1.08 0.79; H(H) 1.52 -2.94 1.08; H(X) 1.81 -3.01 0.39; H 3.77 -0.80 -1.64; H 3.20 -2.75 2.46; H 2.65 -3.98 -1.20; Si 5.18 0.73 1.99; Si 2.86 -5.44 -1.00", "rates": {"25 °C": {"log10_prefactor_per_s": 15.0, "log10_rate_once_there_per_s": -4.1, "log10_rate_at_1_bar_per_s": -7.3, "its_range_over_the_methods": [-14.3, 0.4], "free_energy_of_reaction_eV": -0.21}, "400 °C": {"log10_prefactor_per_s": 14.7, "log10_rate_once_there_per_s": 6.2, "log10_rate_at_1_bar_per_s": 0.6, "its_range_over_the_methods": [-2.4, 4.0], "free_energy_of_reaction_eV": -0.09}, "900 °C": {"log10_prefactor_per_s": 14.7, "log10_rate_once_there_per_s": 9.9, "log10_rate_at_1_bar_per_s": 3.7, "its_range_over_the_methods": [2.0, 5.7], "free_energy_of_reaction_eV": 0.02}}}, "doubts": ["Some of these results are doubtful; see the notes after them."], "notes_on_the_results": {"doubts": ["The path's stretches weren't all joined by saddles' own descents, so it may have a further hump.", "At the top, the gap nearly closes, so a single determinant may be unreliable."]}}, {"cell": 1, "atoms_M_and_X": [89, 3], "chosen_for": "being typical", "outcome": "The path has one saddle. The barrier counts from another minimum of the molecule's, which lies 0.56 eV under the path's start. The molecule rests on another atom than M, and the barrier includes its move from there, where it may split more easily.", "over_the_free_gas_and_the_bare_film_eV": {"before the top": {"r²SCAN+rVV10": -0.33, "r²SCAN": 0.02, "rev-vdW-DF2": -0.4, "PBE0-D3(BJ)": -0.59}, "top": {"r²SCAN+rVV10": 1.9, "r²SCAN": 2.23, "rev-vdW-DF2": 1.71, "PBE0-D3(BJ)": 1.64}, "products": {"r²SCAN+rVV10": -0.17, "r²SCAN": 0.06, "rev-vdW-DF2": -0.25, "PBE0-D3(BJ)": -0.35}}, "barrier_eV": {"r²SCAN+rVV10": 2.23, "r²SCAN": 2.21, "rev-vdW-DF2": 2.11, "PBE0-D3(BJ)": 2.23}, "r²SCAN+rVV10": {"zero-point_energies_to_add_eV": {"before the top": 0.07, "top": -0.01, "products": -0.07}, "top's_imaginary_wavenumber_with_the_rest_of_the_film_held_per_cm": 665, "bare_film": {"M's_neighbours_Å": "H 1.50, Si 2.33, Si 2.35, Si 2.48", "X's_neighbours_Å": "Si 1.50", "distances_Å": {"M–X": 1.5}, "Bader_charges": {"M": 0.65, "X": -0.62}, "gap_at_Γ_eV": {"r²SCAN+rVV10": 1.17, "PBE0-D3(BJ)": 2.23}}, "before the top": {"distances_Å": {"M–X": 1.5, "M–Y": 5.81, "Y–H": 1.36, "X–H": 4.59}, "Bader_charges": {"M": 0.65, "X": -0.62, "Y": -0.06, "H": 0.03}, "Y's_neighbours_Å": "H 1.36, H 1.36, Si 2.40", "other_bonds_changed": {"made": {"Si–S(Y)": 1}}, "gap_at_Γ_eV": {"r²SCAN+rVV10": 1.1, "PBE0-D3(BJ)": 2.15}}, "top": {"distances_Å": {"M–X": 1.78, "M–Y": 2.69, "Y–H": 1.89, "X–H": 0.88}, "Bader_charges": {"M": 0.32, "X": -0.29, "Y": -0.46, "H": 0.12}, "gap_at_Γ_eV": {"r²SCAN+rVV10": 1.13, "PBE0-D3(BJ)": 2.21}}, "products": {"distances_Å": {"M–Y": 2.16}, "Bader_charges": {"M": 0.41, "Y": -0.6}, "Y's_neighbours_Å": "H 1.35, Si 2.16", "gap_at_Γ_eV": {"r²SCAN+rVV10": 1.15, "PBE0-D3(BJ)": 2.22}}, "atoms_about_M_at_the_top_Å": "Si(M) 0.00 0.00 0.00; H(X) -0.73 1.41 0.79; H(H) -1.42 0.87 0.81; Si 0.12 -1.93 1.32; Si 1.91 1.32 0.35; Si -1.36 0.25 -2.10; S(Y) -2.51 -0.67 0.71; H -2.49 -0.51 2.04; Si -2.69 2.06 -1.41; H -0.64 3.18 1.92; H -3.38 1.93 1.79; Si -4.10 2.11 0.50; H -2.81 -3.00 2.19; H -4.06 -2.69 -0.31; H -4.73 -1.47 2.42", "rates": {"25 °C": {"log10_prefactor_per_s": 13.9, "log10_rate_once_there_per_s": -23.7, "log10_rate_at_1_bar_per_s": -27.0, "its_range_over_the_methods": [-32.7, -23.8], "free_energy_of_reaction_eV": -0.06}, "400 °C": {"log10_prefactor_per_s": 13.3, "log10_rate_once_there_per_s": -3.3, "log10_rate_at_1_bar_per_s": -9.1, "its_range_over_the_methods": [-11.7, -7.2], "free_energy_of_reaction_eV": 0.09}, "900 °C": {"log10_prefactor_per_s": 13.2, "log10_rate_once_there_per_s": 3.6, "log10_rate_at_1_bar_per_s": -2.8, "its_range_over_the_methods": [-4.2, -1.7], "free_energy_of_reaction_eV": 0.24}}}}, {"cell": 1, "atoms_M_and_X": [108, 2], "chosen_for": "low products", "outcome": "The path has one saddle. The barrier counts from another minimum of the molecule's, which lies 0.45 eV under the path's start. The molecule rests on another atom than M, and the barrier includes its move from there, where it may split more easily.", "over_the_free_gas_and_the_bare_film_eV": {"before the top": {"r²SCAN+rVV10": -0.33, "r²SCAN": 0.02, "rev-vdW-DF2": -0.4, "PBE0-D3(BJ)": -0.59}, "top": {"r²SCAN+rVV10": 1.48, "r²SCAN": 1.84, "rev-vdW-DF2": 1.31, "PBE0-D3(BJ)": 1.37}, "products": {"r²SCAN+rVV10": -0.67, "r²SCAN": -0.43, "rev-vdW-DF2": -0.72, "PBE0-D3(BJ)": -0.76}}, "barrier_eV": {"r²SCAN+rVV10": 1.81, "r²SCAN": 1.82, "rev-vdW-DF2": 1.71, "PBE0-D3(BJ)": 1.96}, "r²SCAN+rVV10": {"zero-point_energies_to_add_eV": {"before the top": 0.07, "top": -0.03, "products": -0.08}, "top's_imaginary_wavenumber_with_the_rest_of_the_film_held_per_cm": 1011, "bare_film": {"M's_neighbours_Å": "H 1.50, Si 2.32, Si 2.36, Si 2.37", "X's_neighbours_Å": "Si 1.50", "distances_Å": {"M–X": 1.5}, "Bader_charges": {"M": 0.71, "X": -0.63}, "gap_at_Γ_eV": {"r²SCAN+rVV10": 1.17, "PBE0-D3(BJ)": 2.23}}, "before the top": {"distances_Å": {"M–X": 1.51, "M–Y": 4.18, "Y–H": 1.36, "X–H": 2.09}, "Bader_charges": {"M": 0.61, "X": -0.64, "Y": -0.07, "H": 0.04}, "Y's_neighbours_Å": "H 1.36, H 1.36, Si 2.41", "other_bonds_changed": {"made": {"Si–S(Y)": 1}}, "gap_at_Γ_eV": {"r²SCAN+rVV10": 1.1, "PBE0-D3(BJ)": 2.15}}, "top": {"distances_Å": {"M–X": 1.67, "M–Y": 2.59, "Y–H": 1.53, "X–H": 1.12}, "Bader_charges": {"M": 0.57, "X": -0.52, "Y": -0.31, "H": 0.2}, "gap_at_Γ_eV": {"r²SCAN+rVV10": 1.14, "PBE0-D3(BJ)": 2.2}}, "products": {"distances_Å": {"M–Y": 2.16}, "Bader_charges": {"M": 0.57, "Y": -0.63}, "Y's_neighbours_Å": "H 1.35, Si 2.16", "gap_at_Γ_eV": {"r²SCAN+rVV10": 1.15, "PBE0-D3(BJ)": 2.21}}, "atoms_about_M_at_the_top_Å": "Si(M) 0.00 0.00 0.00; H(X) 0.09 1.14 -1.21; H(H) -0.56 0.51 -1.88; Si 2.32 -0.10 0.22; Si -0.91 1.89 1.04; Si -0.04 -2.19 1.11; S(Y) -1.25 -0.83 -2.11; H -2.11 -0.76 1.52; H -0.05 -1.30 -2.52; H -2.41 1.73 -1.61; H 1.42 -0.70 -3.64; Si 2.01 3.36 -1.42; H -1.32 -1.58 -4.94", "rates": {"25 °C": {"log10_prefactor_per_s": 14.4, "log10_rate_once_there_per_s": -16.2, "log10_rate_at_1_bar_per_s": -19.6, "its_range_over_the_methods": [-25.5, -16.6], "free_energy_of_reaction_eV": -0.59}, "400 °C": {"log10_prefactor_per_s": 13.6, "log10_rate_once_there_per_s": 0.1, "log10_rate_at_1_bar_per_s": -5.8, "its_range_over_the_methods": [-8.4, -4.5], "free_energy_of_reaction_eV": -0.48}, "900 °C": {"log10_prefactor_per_s": 13.4, "log10_rate_once_there_per_s": 5.6, "log10_rate_at_1_bar_per_s": -0.8, "its_range_over_the_methods": [-2.3, -0.1], "free_energy_of_reaction_eV": -0.36}}}}, {"cell": 3, "atoms_M_and_X": [48, 10], "chosen_for": "a low top", "outcome": "The path has one saddle.", "over_the_free_gas_and_the_bare_film_eV": {"before the top": {"r²SCAN+rVV10": -0.49, "r²SCAN": -0.14, "rev-vdW-DF2": -0.53, "PBE0-D3(BJ)": -0.6}, "top": {"r²SCAN+rVV10": 1.24, "r²SCAN": 1.59, "rev-vdW-DF2": 1.0, "PBE0-D3(BJ)": 0.99}, "products": {"r²SCAN+rVV10": -0.42, "r²SCAN": -0.17, "rev-vdW-DF2": -0.52, "PBE0-D3(BJ)": -0.47}}, "barrier_eV": {"r²SCAN+rVV10": 1.73, "r²SCAN": 1.73, "rev-vdW-DF2": 1.52, "PBE0-D3(BJ)": 1.59}, "r²SCAN+rVV10": {"zero-point_energies_to_add_eV": {"before the top": 0.05, "top": -0.04, "products": -0.09}, "top's_imaginary_wavenumber_with_the_rest_of_the_film_held_per_cm": 444, "bare_film": {"M's_neighbours_Å": "H 1.49, Si 2.40, Si 2.44, Si 2.47", "X's_neighbours_Å": "Si 1.49", "distances_Å": {"M–X": 1.49}, "Bader_charges": {"M": 0.69, "X": -0.62}, "gap_at_Γ_eV": {"r²SCAN+rVV10": 1.25, "PBE0-D3(BJ)": 2.33}}, "before the top": {"distances_Å": {"M–X": 1.49, "M–Y": 4.0, "Y–H": 1.34, "X–H": 2.17}, "Bader_charges": {"M": 0.67, "X": -0.62, "Y": 0.02, "H": -0.01}, "Y's_neighbours_Å": "H 1.34, H 1.35", "gap_at_Γ_eV": {"r²SCAN+rVV10": 1.26, "PBE0-D3(BJ)": 2.33}}, "top": {"distances_Å": {"M–X": 2.09, "M–Y": 3.15, "Y–H": 2.23, "X–H": 0.79}, "Bader_charges": {"M": 0.08, "X": -0.1, "Y": -0.54, "H": 0.06}, "other_bonds_changed": {"made": {"Si–S(Y)": 1}}, "gap_at_Γ_eV": {"r²SCAN+rVV10": 0.82, "PBE0-D3(BJ)": 1.88}}, "products": {"distances_Å": {"M–Y": 2.2}, "Bader_charges": {"M": 0.56, "Y": -0.58}, "Y's_neighbours_Å": "H 1.35, Si 2.20", "gap_at_Γ_eV": {"r²SCAN+rVV10": 1.22, "PBE0-D3(BJ)": 2.29}}, "atoms_about_M_at_the_top_Å": "Si(M) 0.00 0.00 0.00; H(X) 0.22 -1.97 -0.68; H(H) 0.34 -1.62 -1.38; Si 2.33 0.53 -0.21; Si -1.58 1.40 -1.20; Si -0.86 -1.55 1.75; S(Y) 0.68 -0.21 -3.07; H -2.07 -1.35 -2.62; H -1.19 -3.08 -1.51; H 2.02 -0.24 -3.06; H 1.16 -4.29 -2.38; Si 0.49 0.99 -5.15", "rates": {"25 °C": {"log10_prefactor_per_s": 13.7, "log10_rate_once_there_per_s": -15.6, "log10_rate_at_1_bar_per_s": -15.7, "its_range_over_the_methods": [-20.9, -12.1], "free_energy_of_reaction_eV": -0.36}, "400 °C": {"log10_prefactor_per_s": 13.1, "log10_rate_once_there_per_s": 0.1, "log10_rate_at_1_bar_per_s": -3.2, "its_range_over_the_methods": [-5.8, -1.3], "free_energy_of_reaction_eV": -0.25}, "900 °C": {"log10_prefactor_per_s": 13.0, "log10_rate_once_there_per_s": 5.6, "log10_rate_at_1_bar_per_s": 1.2, "its_range_over_the_methods": [-0.3, 2.3], "free_energy_of_reaction_eV": -0.16}}}}, {"cell": 3, "atoms_M_and_X": [52, 7], "chosen_for": "being typical", "outcome": "The path has one saddle. The molecule rests on another atom than M, and the barrier includes its move from there, where it may split more easily.", "over_the_free_gas_and_the_bare_film_eV": {"before the top": {"r²SCAN+rVV10": 1.46, "r²SCAN": 1.8, "rev-vdW-DF2": 1.31, "PBE0-D3(BJ)": 1.11}, "top": {"r²SCAN+rVV10": 2.0, "r²SCAN": 2.35, "rev-vdW-DF2": 1.74, "PBE0-D3(BJ)": 1.72}, "products": {"r²SCAN+rVV10": 0.34, "r²SCAN": 0.58, "rev-vdW-DF2": 0.23, "PBE0-D3(BJ)": 0.15}}, "barrier_eV": {"r²SCAN+rVV10": 0.54, "r²SCAN": 0.55, "rev-vdW-DF2": 0.43, "PBE0-D3(BJ)": 0.61}, "r²SCAN+rVV10": {"zero-point_energies_to_add_eV": {"before the top": 0.08, "top": 0.0, "products": -0.07}, "top's_imaginary_wavenumber_with_the_rest_of_the_film_held_per_cm": 446, "bare_film": {"M's_neighbours_Å": "H 1.49, Si 2.30, Si 2.31, Si 2.31", "X's_neighbours_Å": "Si 1.49", "distances_Å": {"M–X": 1.49}, "Bader_charges": {"M": 0.79, "X": -0.62}, "gap_at_Γ_eV": {"r²SCAN+rVV10": 1.25, "PBE0-D3(BJ)": 2.33}}, "before the top": {"distances_Å": {"M–X": 1.51, "M–Y": 3.14, "Y–H": 1.36, "X–H": 1.48}, "Bader_charges": {"M": 0.5, "X": -0.61, "Y": -0.18, "H": 0.08}, "Y's_neighbours_Å": "H 1.36, H 1.36, Si 2.49", "other_bonds_changed": {"made": {"Si–S(Y)": 1}}, "gap_at_Γ_eV": {"r²SCAN+rVV10": 1.16, "PBE0-D3(BJ)": 2.22}}, "top": {"distances_Å": {"M–X": 1.81, "M–Y": 2.94, "Y–H": 2.03, "X–H": 0.84}, "Bader_charges": {"M": -0.15, "X": -0.22, "Y": -0.55, "H": 0.1}, "other_bonds_changed": {"made": {"Si–S(Y)": 1}}, "gap_at_Γ_eV": {"r²SCAN+rVV10": 1.03, "PBE0-D3(BJ)": 2.06}}, "products": {"distances_Å": {"M–Y": 2.12}, "Bader_charges": {"M": 0.37, "Y": -0.67}, "Y's_neighbours_Å": "H 1.34, Si 2.12", "gap_at_Γ_eV": {"r²SCAN+rVV10": 1.24, "PBE0-D3(BJ)": 2.31}}, "atoms_about_M_at_the_top_Å": "Si(M) 0.00 0.00 0.00; H(X) 1.56 0.88 0.20; H(H) 1.23 1.06 0.95; Si 0.48 0.15 -2.23; Si 1.04 -1.95 0.67; Si -2.11 0.44 0.84; H 0.34 2.76 -0.30; S(Y) 0.03 1.51 2.53; H 1.95 -0.09 -2.31; H -0.25 2.65 1.85; H 3.56 -0.24 0.14; H 2.33 2.79 1.22; Si 1.50 2.43 4.18", "rates": {"25 °C": {"log10_prefactor_per_s": 14.0, "log10_rate_once_there_per_s": 4.9, "log10_rate_at_1_bar_per_s": -29.1, "its_range_over_the_methods": [-35.0, -24.4], "free_energy_of_reaction_eV": 0.45}, "400 °C": {"log10_prefactor_per_s": 13.6, "log10_rate_once_there_per_s": 9.6, "log10_rate_at_1_bar_per_s": -10.1, "its_range_over_the_methods": [-12.8, -8.1], "free_energy_of_reaction_eV": 0.6}, "900 °C": {"log10_prefactor_per_s": 13.5, "log10_rate_once_there_per_s": 11.2, "log10_rate_at_1_bar_per_s": -3.4, "its_range_over_the_methods": [-5.0, -2.3], "free_energy_of_reaction_eV": 0.75}}}}], "run_times": ["r²SCAN+rVV10 relaxation of the film alone, in VASP, 3 runs (120 atoms): 260 to 339 s each on 16 vCPUs (AMD EPYC, Intel Xeon).", "a search for the reaction's paths with the learned potential PET-MAD and D3(BJ), 3 runs (123 atoms): 3,523 to 4,656 s each on 8 vCPUs (AMD EPYC, Intel Xeon).", "r²SCAN+rVV10 search for the saddle and its two sides, in VASP, with the learned potential PET-MAD choosing the steps, 6 runs (123 atoms): 2,393 to 8,248 s each on 16 vCPUs (AMD EPYC, Intel Xeon).", "r²SCAN+rVV10 relaxation of the products, in VASP, with the learned potential PET-MAD choosing the steps, 12 runs (121 atoms): 193 to 509 s each on 16 vCPUs (AMD EPYC, Intel Xeon).", "single points in r²SCAN+rVV10, then rev-vdW-DF2, then r²SCAN, then PBE0-D3(BJ), in VASP, 22 runs (2 to 123 atoms): 162 to 4,232 s each on 16 vCPUs (AMD EPYC, Intel Xeon).", "r²SCAN+rVV10 vibrations of the reacting atoms, by finite differences, in VASP, 24 runs (120 to 123 atoms): 686 to 4,390 s each on 16 vCPUs (AMD EPYC, Intel Xeon).", "r²SCAN+rVV10 single points with no spin, opposed spins and as a triplet, in VASP, 12 runs (121 to 123 atoms): 616 to 1,677 s each on 16 vCPUs (AMD EPYC, Intel Xeon).", "r²SCAN+rVV10 single points with no spin, as a triplet and with opposed spins on the triplet's largest moments, in VASP (123 atoms): 1,436 s on 16 vCPUs (AMD EPYC).", "r²SCAN+rVV10 relaxation of the film once the gas is taken out, in VASP, with the learned potential PET-MAD choosing the steps, 6 runs (120 atoms): 278 to 720 s each on 16 vCPUs (AMD EPYC, Intel Xeon).", "r²SCAN+rVV10 relaxation and vibrations of the free gas, in VASP, 2 runs (2 to 3 atoms): 198 to 383 s each on 16 vCPUs (AMD EPYC)."]}